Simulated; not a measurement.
{"formula": "HfPt5Sb", "space_group": "P4/mmm", "property": "relaxed structure and formation energy", "method": {"name": "r²SCAN", "program": "our DFT code", "known_error": "On alloys and other crystals with few anions or none in our tests, it missed measured formation enthalpies by 0.05 eV per atom and volumes by 1.5% on average. Its competing phases and elements may have used one too. Put on one zero, their energies agreed within 0.13 meV per atom in nine of ten, but about one magnetic run in fifty ended in another state."}, "notes": ["A learned potential took the relaxation's first steps, and DFT finished it. No distortion of lower symmetry was looked for, except any that an order of spins or orbitals brings, so the crystal may be unstable against one.", "The values with spin–orbit coupling rest on a further run, with no atom moved. All the others leave it out. In our tests on six compounds, our DFT code and VASP differed by 0.01 eV per atom on average in the coupling's effect on the formation energy.", "The hull is built from a list of measured and predicted phases of these elements, in the same method. Most of those were relaxed by a learned potential and then loosely by DFT, which in a few left the potential's cell as it was.", "In our tests the cohesive energies of 22 transition metals missed by 0.4 eV per atom on average, and a compound carries its elements' errors in proportion.", "The states at the Fermi level are averaged over about 0.1 eV.", "A label such as Pt1 counts that element's sites, in the structure's order.", "The formation energy is relative to hcp Hf, fcc Pt and rhombohedral Sb.", "Our list of phases has no other structure of this formula, so none was compared."], "values": {"formation_energy_eV_per_atom": -0.791, "energy_above_hull_meV_per_atom": 11, "cohesive_energy_eV_per_atom": 6.12, "band_gap_eV": 0.0, "states_at_fermi_level_per_eV_per_atom": 0.43, "unenhanced_sommerfeld_coefficient_mJ_per_K2_per_mol_of_atoms": 1.01, "density_g_per_cm3": 17.19, "volume_Å3_per_atom": 17.61, "magnetic_order": "none", "formation_energy_with_spin_orbit_eV_per_atom": -0.748, "band_gap_with_spin_orbit_eV": 0.0, "states_at_fermi_level_with_spin_orbit_per_eV_per_atom": 0.47, "dimensions_of_bonding": 3, "is_polar": false, "nearest_neighbours_Å": {"Pt–Sb": 2.72, "Hf–Pt": 2.82, "Pt–Pt": 2.82}, "neighbours": {"Hf": "12 Pt (8 at 2.82 and 4 at 2.84 Å) [cuboctahedron]", "Pt1": "8 Pt at 2.82 Å and 4 Hf at 2.84 Å [cuboctahedron]", "Pt2": "2 Sb at 2.72 Å, 2 Hf at 2.82 Å and 6 Pt (2 at 2.82 and 4 at 2.84 Å)", "Sb": "8 Pt at 2.72 Å [distorted cube]"}, "lowest_mixture_of_other_formulas": [{"formula": "HfPt3", "space_group": "P6_3/mmc", "share_of_atoms": 0.571, "formation_energy_eV_per_atom": -1.15, "structure_is_from": "the Materials Project"}, {"formula": "Pt5Sb2", "space_group": "Cmcm", "share_of_atoms": 0.25, "formation_energy_eV_per_atom": -0.302, "structure_is_by_analogy": true}, {"formula": "Pt3Sb2", "space_group": "R32", "share_of_atoms": 0.179, "formation_energy_eV_per_atom": -0.387, "structure_is_from": "our own calculations"}], "energy_above_that_mixture_meV_per_atom": 11}, "structure": {"cell": {"a": 4.014, "c": 7.65}, "sites": [["Hf", "1a", 0, 0, 0], ["Pt", "1c", 0.5, 0.5, 0], ["Pt", "4i", 0, 0.5, 0.2591], ["Sb", "1d", 0.5, 0.5, 0.5]], "relaxed_in": "r²SCAN", "before_relaxation": {"source": "a guess, made by putting other elements into another crystal's structure, and relaxing or resizing it with learned potentials", "space_group": "P4/mmm", "cell": {"a": 4.014, "c": 7.697}, "sites": [["Hf", "1a", 0, 0, 0], ["Pt", "1c", 0.5, 0.5, 0], ["Pt", "4i", 0, 0.5, 0.2577], ["Sb", "1d", 0.5, 0.5, 0.5]]}}, "notes_on_the_results": {"notes": ["The relaxed crystal is itself among the listed phases, one built by analogy with a form of HfPt₅P.", "No lower state came from starting with parallel or opposed spins."]}, "run_times": {"relaxation_and_ground_state": ["The learned potential PET-MAD, first guess at the structure, which DFT may not use (7 atoms): 13 s on 4 vCPUs (AMD EPYC).", "Our DFT code, r²SCAN single point, 10 runs: from 10 s (7 atoms, 288 k-points, light settings) to 33 s (14 atoms, 144 k-points, spin-polarised, light settings) on 4 vCPUs (AMD EPYC), summing to 3.0 min.", "Our DFT code, r²SCAN single point (14 atoms, 144 k-points, spin-polarised, light settings): 18 s on 16 vCPUs (AMD EPYC).", "Our DFT code, r²SCAN relaxation (7 atoms, 294 k-points, 6 steps): 20 s on 4 vCPUs (AMD EPYC).", "Our DFT code, r²SCAN single point with band energies (7 atoms, 384 k-points, bands at 160 k-points): 18 s on 4 vCPUs (AMD EPYC).", "Our DFT code, r²SCAN single point with density of states (7 atoms, 144 k-points, 1,152-point k-mesh for the density of states): 16 s on 4 vCPUs (AMD EPYC).", "Our DFT code, r²SCAN+SOC single point with density of states (7 atoms, 144 k-points, 1,152-point k-mesh for the density of states): 19 s on 16 vCPUs (AMD EPYC).", "Together these used 26 vCPU-minutes."]}}